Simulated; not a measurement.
{"formula": "Cs3MnH5", "space_group": "I4/mcm", "property": "orbital make-up of the electronic states", "method": {"name": "r²SCAN, with Löwdin's projections of the states", "program": "our DFT code", "known_error": "In our tests on 61 crystals, our DFT code and VASP agreed within 0.05 eV on a centre and 1 point on a share nine times in ten, but another choice of orbitals often changes a share by 10 to 60% of itself, and typically moves a centre by 0.1 eV, or by 0.3 for an early metal's d and 0.7 for a metal's p."}, "notes": ["Our DFT code projects the states on free atoms' orbitals, made orthogonal by Löwdin's method, and our own script averages over energy, so counts and shares are approximate.", "A shell's centre is the mean energy of the middle 80% of its filled states, over all its element's atoms, and its marks are the means around their 10% and 90% points. Its count includes its share of the bonds, so a formally empty shell has one too.", "Energies are from the valence-band top, and states are counted down to −12 eV, or −17 for Cs 5p. A shell may have gaps between its marks, so its centre is a mean and needn't be a level. Weight in a distant band can pull a mark far out, and the centre too.", "The shares of the highest filled and the lowest empty state are means over any states that are degenerate with them. Those within 0.3 eV can differ, since a flatter band nearby can outweigh that state.", "The rest of the states lies in shells that aren't named, such as most elements' outer s, or in no orbital, as between the atoms. At the lowest empty state it is so large that the named shells are a poor description. Most metals' empty p shells aren't projected on, so their neighbours' counts and shares take in part of that weight.", "The empty d shell of Cs isn't projected on, so the other atoms' shares take in part of that weight.", "These states are calculated without spin–orbit coupling, which would split Cs 5p.", "The remaining notes are on the crystal's structure and ground state.", "r²SCAN can choose the wrong magnetic order, or give one to a crystal that really has none."], "caution": "The crystal's structure or ground state is in some doubt; see the notes after the results.", "values": {"filled_shells": {"Cs 5p": {"electrons_per_atom": 6.0, "centre_eV": -8.6, "lower_mark_eV": -9.0, "upper_mark_eV": -8.3}, "Mn 3d": {"electrons_per_atom": 5.3, "centre_eV": -2.48, "lower_mark_eV": -3.4, "upper_mark_eV": -0.6}, "H 1s": {"electrons_per_atom": 1.6, "centre_eV": -1.92, "lower_mark_eV": -3.8, "upper_mark_eV": -0.5}}, "shares_within_0.3_eV_of_the_valence_band_top_percent": {"H 1s": 86, "the rest": 14}, "shares_within_0.3_eV_of_the_conduction_band_bottom_percent": {"Mn 3d": 65, "H 1s": 2, "the rest": 32}, "shares_of_the_highest_filled_state_percent": {"H 1s": 92, "the rest": 8}, "shares_of_the_lowest_empty_state_percent": {"Mn 3d": 52, "H 1s": 2, "the rest": 46}}, "structure": {"cell": {"a": 8.33, "c": 12.57}, "sites": [["Cs", "4a", 0, 0, 0.25], ["Cs", "8h", 0.1806, 0.6806, 0], ["Mn", "4b", 0, 0.5, 0.25], ["H", "4c", 0, 0, 0], ["H", "16l", 0.1202, 0.6202, 0.3346]], "relaxed_in": "r²SCAN", "starting_structure": "a calculated one from the Materials Project"}, "ground_state": {"method": "r²SCAN", "program": "our DFT code", "energy_above_hull_meV_per_atom": 0, "magnetic_order": "antiferromagnetic"}, "notes_on_the_results": {"notes": ["The highest energy at which Cs 5p holds most of the states is −8.16 eV, and the next band begins 3.75 eV above that.", "The remaining notes are on the crystal's structure and ground state.", "Without a U, the gap in r²SCAN of a compound with moments on an open d shell can be several times too narrow."]}, "run_times": {"this_property": ["Our DFT code, r²SCAN single point with density of states (36 atoms, 3×3×3 k-mesh, 245-point k-mesh for the density of states, spin-polarised): 39 s on 16 vCPUs (AMD EPYC)."]}}